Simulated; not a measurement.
{"formula": "NaTbS2", "space_group": "R-3m", "property": "refractive index and optical absorption", "method": {"name": "r²SCAN by independent particles, moved to HSE06's gap, without excitons, local fields, phonons or spin–orbit coupling", "program": "our DFT code"}, "notes": ["The 4f electrons of Tb are held in the core, so every transition from or to them is missing, and the real crystal can absorb light below these onsets.", "The onsets share the error of HSE06's gap. In our tests on six semiconductors with 4f electrons in the core, HSE06's gap was narrower than the measured one, mostly an edge of absorption, by 0.35 eV on average and by up to 0.6.", "Coordinates of k are in the reciprocal axes of the conventional cell.", "The remaining notes are on the crystal's structure and ground state.", "Tb is calculated as trivalent, with its 4f electrons held in the core, so their moment and levels are left out. Its PAW file is pslibrary's, regenerated with an added f projector that was set by agreement with VASP.", "The gap in r²SCAN is usually too narrow, but the 4f levels that are left out, above all Pr's and Tb's, can really lie inside a wide gap, and make the real one narrower still."], "caution": "The crystal's structure or ground state is in some doubt; see the notes after the results.", "structure": {"cell": {"a": 3.99, "c": 19.867}, "sites": [["Na", "3a", 0, 0, 0], ["Tb", "3b", 0, 0, 0.5], ["S", "6c", 0, 0, 0.2431]], "relaxed_in": "r²SCAN", "starting_structure": "a calculated one from the Materials Project"}, "values": {"refractive_index_at_long_wavelengths": 2.21, "electronic_permittivity": 4.89, "refractive_index_at_589_nm": 2.32, "refractive_index_at_589_nm_by_polarisation": {"across c": 2.36, "along c": 2.22}, "birefringence_at_long_wavelengths": 0.114, "birefringence_at_589_nm": 0.141, "abbe_number": 16, "onset_of_direct_absorption_at_1_per_μm_eV": 4.03, "onset_above_band_gap_eV": 0.85, "onset_of_direct_absorption_at_10_per_μm_eV": 4.07, "direct_absorption_at_589_nm_per_μm": 0, "efficiency_of_an_ideal_solar_cell_0.5_μm_thick_by_direct_absorption_percent": 0.0}, "ground_state": {"method": "r²SCAN", "program": "our DFT code", "energy_above_hull_meV_per_atom": 0, "magnetic_order_without_4f_moments": "none"}, "notes_on_the_results": {"notes": ["Every transition is moved up by 0.61 eV, which makes the least direct gap 4.03 eV, as in HSE06. The band gap in HSE06 is 3.17 eV, and without phonons nothing is absorbed between the two.", "The transition across r²SCAN's least direct gap, at the zone-boundary point k = (0, 0.5, 1), is allowed: its Kane energy 2|p|²/m is 4.29 eV, as a mean over polarisations (4.6 across c and 3.7 along c). That is summed over the 2 transitions within about 0.03 eV of the lowest.", "Up to 11 eV, the mean ε₂, smoothed, has peaks of 8.7 at 4.7 eV and 9.7 at 7.3 eV.", "Sunlight (AM1.5G) offers 1.1 mA/cm² above the band gap of 3.17 eV, of which a film 500 nm thick on a mirror, with no reflection at its front, absorbs 0.0 by direct transitions. With only the radiative loss of a perfect absorber with that gap, a film's efficiency would be 0.0%. With so indirect a gap a real film also absorbs with a phonon's help, as silicon does, and could be far more efficient.", "The remaining notes are on the crystal's structure and ground state.", "Learned potentials relaxed some other structures of this formula and put them higher, and DFT didn't calculate them, so one may still be lower."], "on_the_method": {"known_error": "We have no test with 4f electrons held in the core, and in our tests on 54 other crystals with direct gaps over 1.2 eV, it missed the refractive index measured below the gap by 3% on average."}}, "run_times": {"this_property": ["Our DFT code, HSE06 single point with band energies (4 atoms, 108 k-points, bands at 2 k-points): 16 s on 16 vCPUs (AMD EPYC).", "Our DFT code, r²SCAN single point with independent-particle optics, 2 runs (4 atoms, 196 k-points): 4 s (1 k-point for the optics, 14 empty bands) and 23 s (23 empty bands) on 4 vCPUs (AMD EPYC).", "Together these used 6.1 vCPU-minutes."]}}